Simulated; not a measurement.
{"formula": "Ni6SiSe2", "space_group": "I4mm", "property": "relaxed structure and formation energy", "method": {"name": "r²SCAN", "program": "dft", "known_error": "On magnetic metals in our tests, it missed measured formation enthalpies by 0.08 eV per atom and volumes by 2% on average. Its competing phases and elements may have used any of our builds. Put on one zero, their energies agreed within 0.13 meV per atom in nine of ten, but about one magnetic run in fifty ended in another state."}, "notes": ["A learned potential took the relaxation's first steps, and DFT finished it. No distortion of lower symmetry was looked for, except any that an order of spins or orbitals brings, so the crystal may be unstable against one.", "The hull is built from a list of measured and predicted phases of these elements, in the same method. Most of those were relaxed by a learned potential and then loosely by DFT, which in a few left the potential's cell as it was.", "In our tests the cohesive energies of 22 transition metals missed by 0.4 eV per atom on average, and a compound carries its elements' errors in proportion.", "The states at the Fermi level are averaged over about 0.1 eV.", "A label such as Ni1 counts that element's sites, in the structure's order.", "The formation energy is relative to ferromagnetic fcc Ni, diamond Si and trigonal Se.", "Our list of phases has no other structure of this formula, so none was compared.", "The relaxed crystal is itself among the listed phases, one from the Materials Project."], "caution": "Some of these results are doubtful; see the notes after them.", "structure": {"cell": {"a": 3.551, "c": 18.23}, "sites": [["Ni", "2a", 0, 0, 0], ["Ni", "2a", 0, 0, 0.299], ["Ni", "4b", 0, 0.5, 0.0915], ["Ni", "4b", 0, 0.5, 0.4082], ["Si", "2a", 0, 0, 0.4984], ["Se", "2a", 0, 0, 0.1733], ["Se", "2a", 0, 0, 0.8175]], "relaxed_in": "r²SCAN", "before_relaxation": {"source": "a calculated one from the Materials Project", "space_group": "I4mm", "cell": {"a": 3.579, "c": 18.339}, "sites": [["Ni", "2a", 0, 0, 0], ["Ni", "2a", 0, 0, 0.3001], ["Ni", "4b", 0, 0.5, 0.0927], ["Ni", "4b", 0, 0.5, 0.4079], ["Si", "2a", 0, 0, 0.4988], ["Se", "2a", 0, 0, 0.1744], ["Se", "2a", 0, 0, 0.8172]]}}, "values": {"formation_energy_eV_per_atom": -0.324, "energy_above_hull_meV_per_atom": 52, "cohesive_energy_eV_per_atom": 4.51, "band_gap_eV": 0.0, "states_at_fermi_level_per_eV_per_atom": 0.43, "unenhanced_sommerfeld_coefficient_mJ_per_K2_per_mol_of_atoms": 1.02, "density_g_per_cm3": 7.77, "volume_Å3_per_atom": 12.77, "magnetic_order": "ferrimagnetic", "kind_of_order_is_decided_in_this_method": true, "net_moment_μB_per_formula_unit": 0.06, "dimensions_of_bonding": 3, "is_polar": true, "nearest_neighbours_Å": {"Ni–Se": 2.29, "Ni–Si": 2.42, "Ni–Ni": 2.44}, "neighbours": {"Ni1": "8 Ni at 2.44 Å and 4 Si at 2.51 Å [cuboctahedron]", "Ni2": "5 Se (1 at 2.29 and 4 at 2.53 Å) and 4 Ni at 2.67 Å", "Ni3": "2 Se at 2.32 Å, 6 Ni (2 at 2.44 and 4 at 2.51 Å) and 2 Si at 2.46 Å", "Ni4": "2 Si at 2.42 Å, 2 Se at 2.43 Å and 8 Ni (2 at 2.44, 4 at 2.51 and 2 at 2.67 Å)", "Si": "12 Ni (4 at 2.42, 4 at 2.46 and 4 at 2.51 Å) [cuboctahedron]", "Se1": "5 Ni (1 at 2.29 and 4 at 2.32 Å)", "Se2": "8 Ni (4 at 2.43 and 4 at 2.53 Å)"}, "shortest_distances_of_other_pairs_Å": {"Si–Si": 3.55}, "lowest_mixture_of_other_formulas": [{"formula": "Ni5SiSe2", "space_group": "I4/mmm", "share_of_atoms": 0.889, "formation_energy_eV_per_atom": -0.423, "structure_is_by_analogy": true}, {"formula": "Ni", "share_of_atoms": 0.111}], "energy_above_that_mixture_meV_per_atom": 52}, "notes_on_the_results": {"notes": ["Through its 5 Se, Ni2 shares edges with 8 Ni, and corners with 16 Ni (Ni–Se–Ni 127 to 165°). Through its 2 Se, Ni3 shares corners with 8 Ni (Ni–Se–Ni 66 to 130°). Through its 2 Se, Ni4 shares edges with 2 Ni, and corners with 10 Ni (Ni–Se–Ni 62 to 127°). That count leaves out Si.", "DFT often gives a metal weak moments that the real one lacks, so this one's may not be real."]}, "run_times": {"relaxation_and_ground_state": ["r²SCAN single point, 6 runs (9 atoms): from 11 s (512 k-points, light settings) to 58 s (800 k-points, spin-polarised) on 4 vCPUs (AMD EPYC), summing to 2.9 min.", "r²SCAN single point, 6 runs (18 atoms, spin-polarised): from 20 s (256 k-points, light settings) to 1.8 min (288 k-points, light settings) on 16 vCPUs (AMD EPYC), summing to 5.3 min.", "r²SCAN relaxation (9 atoms, 324 k-points, spin-polarised, 5 steps): 16 s on 16 vCPUs (AMD EPYC).", "r²SCAN single point with band energies (18 atoms, 400 k-points, bands at 325 k-points, spin-polarised): 2.6 min on 16 vCPUs (AMD EPYC).", "Together these used 2.4 vCPU-hours."]}}